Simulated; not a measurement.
{"formula": "Zr3Ni2AuZn3", "space_group": "P-62m", "property": "Bader charges", "method": {"name": "r²SCAN, with Bader's analysis of the density", "program": "our DFT code", "known_error": "In our tests on over 100 crystals, our DFT code's and VASP's mean charges of an element differed by 0.01 e in the median, and by about 0.3 e at most, in perchlorates, where our DFT code's match a calculation with all the electrons."}, "notes": ["A Bader charge is not an oxidation state: in a salt it's usually smaller, and in an alloy it also counts how the atoms share the space.", "Our own script averages the atoms' charges, and gives any maximum of the density on a bond between two like atoms of a non-metal or metalloid to those atoms.", "Electrons between the atoms, as in an electride, count as an atom's unless the density has a maximum there.", "The values leave out spin–orbit coupling."], "structure": {"cell": {"a": 7.031, "c": 3.437}, "sites": [["Zr", "3f", 0.4091, 0, 0], ["Ni", "2d", "1/3", "2/3", 0.5], ["Au", "1a", 0, 0, 0], ["Zn", "3g", 0.722, 0, 0.5]], "relaxed_in": "r²SCAN", "starting_structure": "a calculated one from the Open Quantum Materials Database"}, "values": {"mean_charges_e": {"Zr": 1.58, "Ni": -1.34, "Au": -1.29, "Zn": -0.25}, "mean_basin_volumes_Å3": {"Zr": 14.4, "Ni": 18.0, "Au": 22.2, "Zn": 15.2}}, "ground_state": {"method": "r²SCAN", "program": "our DFT code", "energy_above_hull_meV_per_atom": 0, "magnetic_order": "none"}, "run_times": {"this_property": ["Our DFT code, r²SCAN single point with Bader charges (9 atoms, 686 k-points): 39 s on 4 vCPUs (AMD EPYC)."]}}